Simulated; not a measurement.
{"material": "amorphous Zr₀.₈Ca₀.₂O₁.₈ on GaN", "family": "amorphous insulators on GaN and silicon carbide", "design": {"channel": "GaN", "host": "Zr", "guest": "Ca", "share": 0.2, "nitrogen": 0}, "what": "one periodic stack of partly crystallised Zr₀.₈Ca₀.₂O₁.₈ and GaN(0001), with two interfaces", "formula": "Ca8Ga120Zr32H18N120O81", "method": "Quenched from the melt with the learned potential PET-MAD, and partly relaxed in r²SCAN with the channel's inner planes held. The barriers use this stack's line-up, HSE06 edges for the channel, and dielectric-dependent PBE0 edges for the vibrating glass. The channel is two mirrored halves, whose backs are capped with hydrogen and face each other across a gap.", "check_against_measurements": {"summary": "Barriers for holes were compared with 18 photoemission values from three groups, mostly of simple oxides on GaN. A change of insulator within one group's values was 0.63 eV off, against 1.03 eV for predicting no change, but among the metal oxides alone it was hardly better than predicting no change. Barriers for electrons failed the same check (1.6 eV off, no better than no change), and oxynitrides, the interface's own dipole and the other properties are unchecked.", "properties": {"barrier for holes": {"bar": "missed, with an error in a change of 0.63 eV, where 0.5 was allowed and predicting no change gives 1.03", "least_change_taken_as_resolved": "0.65 eV"}}, "failed": {"barrier for electrons": "an error in a change of 1.63 eV, against a bar of 0.50 and 1.60 for predicting no change"}}, "known_limit": "Against 12 measured cases on GaN and SiC, ten of this method's conduction edges were within about 0.8 eV, as often high as low. MgO's was about 3 eV too low, and that of an oxide of Al and Ti 1.5 eV too high. So a change in the barrier for electrons between insulators was no better than predicting none.", "caveats": ["By our own rule, a cell is partly crystallised if its cations' strongest Bragg peak is over half a perfect crystal's. Glassy ones have 0.15 to 0.4 of it, and some lie between.", "The hybrid's gaps of these glasses can miss those of real films by about 2 eV either way. Silica's is 9.9 eV against a measured 8.9 (Afanas'ev and Stesmans, 2000), and MgO's barriers on GaN are 2.3 eV for holes and 0.1 for electrons, against a measured 1.2 and 2.8 (Supardan and colleagues, 2019)."], "against_photoemission": "This very pair wasn't compared. In the check's ZrO₂ on GaN, the insulator's conduction edge over the channel's valence edge is 0.32 eV below one group's measured value, and the barrier for holes is 0.75 eV above one group's measured value. This design may miss by another amount.", "quench_ps": 13.8, "partly_crystallised": true, "strongest_bragg_peak_of_the_cations": 0.593, "barriers_ev": {"electrons": 1.482, "holes": 1.182}, "r2scan_gap_at_one_k_point_ev": 2.43, "largest_force_left_ev_angstrom": 0.104, "structure_from_learned_potential": {"lattice_angstrom": [[9.567, 5.524, 0.0], [-9.567, 5.524, 0.0], [0.0, 0.0, 47.452]], "sites_fractional": [["Ga", 0.9958, 0.4972, 0.591], ["Ga", 0.1675, 0.831, 0.5906], ["Ga", 0.9984, 0.996, 0.592], ["Ga", 0.1696, 0.332, 0.5941], ["Ga", 0.3305, 0.6652, 0.5912], ["Ga", 0.3321, 0.1629, 0.593], ["Ga", 0.499, 0.5003, 0.5918], ["Ga", 0.6634, 0.8346, 0.5882], ["Ga", 0.4989, 0.9992, 0.5897], ["Ga", 0.6642, 0.3283, 0.5901], ["Ga", 0.832, 0.6618, 0.5896], ["Ga", 0.8354, 0.1638, 0.5927], ["N", 0.1635, 0.6626, 0.5775], ["N", 0.3324, 0.9995, 0.5773], ["N", 0.1664, 0.1642, 0.5791], ["N", 0.3327, 0.4996, 0.5783], ["N", 0.4949, 0.8312, 0.5767], ["N", 0.4966, 0.3314, 0.5788], ["N", 0.6658, 0.6658, 0.5775], ["N", 0.8345, 0.9982, 0.5774], ["N", 0.6692, 0.1639, 0.5776], ["N", 0.8297, 0.4951, 0.5768], ["N", 0.9988, 0.8298, 0.5779], ["N", 0.0026, 0.3327, 0.5793], ["Ga", 0.1664, 0.666, 0.5365], ["Ga", 0.333, 0.0002, 0.5364], ["Ga", 0.167, 0.1668, 0.5375], ["Ga", 0.3328, 0.4997, 0.5371], ["Ga", 0.4987, 0.8328, 0.5359], ["Ga", 0.4989, 0.3328, 0.537], ["Ga", 0.6663, 0.666, 0.5363], ["Ga", 0.8345, 0.0006, 0.5365], ["Ga", 0.6676, 0.1662, 0.5365], ["Ga", 0.8332, 0.4993, 0.5361], ["Ga", 0.0001, 0.8334, 0.5366], ["Ga", 0.0008, 0.3331, 0.5375], ["N", 0.0, 0.5, 0.5231], ["N", 0.1667, 0.8333, 0.5231], ["N", 0.0, 0.0, 0.5231], ["N", 0.1667, 0.3333, 0.5231], ["N", 0.3333, 0.6667, 0.5231], ["N", 0.3333, 0.1667, 0.5231], ["N", 0.5, 0.5, 0.5231], ["N", 0.6667, 0.8333, 0.5231], ["N", 0.5, 0.0, 0.5231], ["N", 0.6667, 0.3333, 0.5231], ["N", 0.8333, 0.6667, 0.5231], ["N", 0.8333, 0.1667, 0.5231], ["Ga", 0.0, 0.5, 0.4818], ["Ga", 0.1667, 0.8333, 0.4818], ["Ga", 0.0, 0.0, 0.4818], ["Ga", 0.1667, 0.3333, 0.4818], ["Ga", 0.3333, 0.6667, 0.4818], ["Ga", 0.3333, 0.1667, 0.4818], ["Ga", 0.5, 0.5, 0.4818], ["Ga", 0.6667, 0.8333, 0.4818], ["Ga", 0.5, 0.0, 0.4818], ["Ga", 0.6667, 0.3333, 0.4818], ["Ga", 0.8333, 0.6667, 0.4818], ["Ga", 0.8333, 0.1667, 0.4818], ["N", 0.1667, 0.6667, 0.4683], ["N", 0.3333, 1.0, 0.4683], ["N", 0.1667, 0.1667, 0.4683], ["N", 0.3333, 0.5, 0.4683], ["N", 0.5, 0.8333, 0.4683], ["N", 0.5, 0.3333, 0.4683], ["N", 0.6667, 0.6667, 0.4683], ["N", 0.8333, 1.0, 0.4683], ["N", 0.6667, 0.1667, 0.4683], ["N", 0.8333, 0.5, 0.4683], ["N", 0.0, 0.8333, 0.4683], ["N", 1.0, 0.3333, 0.4683], ["Ga", 0.1667, 0.6667, 0.4271], ["Ga", 0.3333, 1.0, 0.4271], ["Ga", 0.1667, 0.1667, 0.4271], ["Ga", 0.3333, 0.5, 0.4271], ["Ga", 0.5, 0.8333, 0.4271], ["Ga", 0.5, 0.3333, 0.4271], ["Ga", 0.6667, 0.6667, 0.4271], ["Ga", 0.8333, 1.0, 0.4271], ["Ga", 0.6667, 0.1667, 0.4271], ["Ga", 0.8333, 0.5, 0.4271], ["Ga", 0.0, 0.8333, 0.4271], ["Ga", 1.0, 0.3333, 0.4271], ["N", 0.0, 0.5, 0.4136], ["N", 0.1667, 0.8333, 0.4136], ["N", 0.0, 0.0, 0.4136], ["N", 0.1667, 0.3333, 0.4136], ["N", 0.3333, 0.6667, 0.4136], ["N", 0.3333, 0.1667, 0.4136], ["N", 0.5, 0.5, 0.4136], ["N", 0.6667, 0.8333, 0.4136], ["N", 0.5, 0.0, 0.4136], ["N", 0.6667, 0.3333, 0.4136], ["N", 0.8333, 0.6667, 0.4136], ["N", 0.8333, 0.1667, 0.4136], ["Ga", 0.0, 0.5, 0.3724], ["Ga", 0.1667, 0.8333, 0.3724], ["Ga", 0.0, 0.0, 0.3724], ["Ga", 0.1667, 0.3333, 0.3724], ["Ga", 0.3333, 0.6667, 0.3724], ["Ga", 0.3333, 0.1667, 0.3724], ["Ga", 0.5, 0.5, 0.3724], ["Ga", 0.6667, 0.8333, 0.3724], ["Ga", 0.5, 0.0, 0.3724], ["Ga", 0.6667, 0.3333, 0.3724], ["Ga", 0.8333, 0.6667, 0.3724], ["Ga", 0.8333, 0.1667, 0.3724], ["N", 0.1667, 0.6667, 0.3589], ["N", 0.3333, 1.0, 0.3589], ["N", 0.1667, 0.1667, 0.3589], ["N", 0.3333, 0.5, 0.3589], ["N", 0.5, 0.8333, 0.3589], ["N", 0.5, 0.3333, 0.3589], ["N", 0.6667, 0.6667, 0.3589], ["N", 0.8333, 1.0, 0.3589], ["N", 0.6667, 0.1667, 0.3589], ["N", 0.8333, 0.5, 0.3589], ["N", 0.0, 0.8333, 0.3589], ["N", 1.0, 0.3333, 0.3589], ["H", 0.3333, 1.0, 0.3374], ["H", 0.1667, 0.1667, 0.3374], ["H", 0.3333, 0.5, 0.3374], ["H", 0.5, 0.8333, 0.3374], ["H", 0.6667, 0.6667, 0.3374], ["H", 0.6667, 0.1667, 0.3374], ["H", 0.8333, 0.5, 0.3374], ["H", 0.0, 0.8333, 0.3374], ["H", 1.0, 0.3333, 0.3374], ["Ga", 0.0, 0.5013, 0.9999], ["Ga", 0.1686, 0.8371, 0.0002], ["Ga", 0.9917, 0.0002, 0.9986], ["Ga", 0.1732, 0.3417, 0.0006], ["Ga", 0.3314, 0.6712, 0.0023], ["Ga", 0.3255, 0.1641, 0.9977], ["Ga", 0.4996, 0.4985, 0.0018], ["Ga", 0.6617, 0.8314, 0.9998], ["Ga", 0.5019, 0.0022, 0.0019], ["Ga", 0.6634, 0.3308, 0.9992], ["Ga", 0.8277, 0.6644, 0.0003], ["Ga", 0.8363, 0.172, 0.9988], ["N", 0.1639, 0.6686, 0.0142], ["N", 0.3341, 0.0038, 0.0134], ["N", 0.161, 0.1674, 0.0127], ["N", 0.3374, 0.5064, 0.0147], ["N", 0.4996, 0.8354, 0.0146], ["N", 0.4951, 0.3282, 0.0129], ["N", 0.6648, 0.6667, 0.0143], ["N", 0.8275, 0.0016, 0.0128], ["N", 0.6699, 0.1698, 0.0133], ["N", 0.8304, 0.498, 0.0131], ["N", 0.9975, 0.8344, 0.0121], ["N", 0.0016, 0.3349, 0.0134], ["Ga", 0.1659, 0.6668, 0.055], ["Ga", 0.3333, 0.0009, 0.0546], ["Ga", 0.1661, 0.1667, 0.0541], ["Ga", 0.334, 0.5009, 0.0554], ["Ga", 0.5006, 0.8337, 0.0553], ["Ga", 0.4991, 0.3317, 0.0543], ["Ga", 0.6666, 0.6669, 0.055], ["Ga", 0.8328, 0.0005, 0.0542], ["Ga", 0.668, 0.1675, 0.0546], ["Ga", 0.8328, 0.4994, 0.0544], ["Ga", 0.9996, 0.8337, 0.0541], ["Ga", 0.0001, 0.3332, 0.0545], ["N", 0.0, 0.5, 0.0682], ["N", 0.1667, 0.8333, 0.0682], ["N", 0.0, 0.0, 0.0682], ["N", 0.1667, 0.3333, 0.0682], ["N", 0.3333, 0.6667, 0.0682], ["N", 0.3333, 0.1667, 0.0682], ["N", 0.5, 0.5, 0.0682], ["N", 0.6667, 0.8333, 0.0682], ["N", 0.5, 0.0, 0.0682], ["N", 0.6667, 0.3333, 0.0682], ["N", 0.8333, 0.6667, 0.0682], ["N", 0.8333, 0.1667, 0.0682], ["Ga", 0.0, 0.5, 0.1095], ["Ga", 0.1667, 0.8333, 0.1095], ["Ga", 0.0, 0.0, 0.1095], ["Ga", 0.1667, 0.3333, 0.1095], ["Ga", 0.3333, 0.6667, 0.1095], ["Ga", 0.3333, 0.1667, 0.1095], ["Ga", 0.5, 0.5, 0.1095], ["Ga", 0.6667, 0.8333, 0.1095], ["Ga", 0.5, 0.0, 0.1095], ["Ga", 0.6667, 0.3333, 0.1095], ["Ga", 0.8333, 0.6667, 0.1095], ["Ga", 0.8333, 0.1667, 0.1095], ["N", 0.1667, 0.6667, 0.123], ["N", 0.3333, 1.0, 0.123], ["N", 0.1667, 0.1667, 0.123], ["N", 0.3333, 0.5, 0.123], ["N", 0.5, 0.8333, 0.123], ["N", 0.5, 0.3333, 0.123], ["N", 0.6667, 0.6667, 0.123], ["N", 0.8333, 1.0, 0.123], ["N", 0.6667, 0.1667, 0.123], ["N", 0.8333, 0.5, 0.123], ["N", 0.0, 0.8333, 0.123], ["N", 1.0, 0.3333, 0.123], ["Ga", 0.1667, 0.6667, 0.1642], ["Ga", 0.3333, 1.0, 0.1642], ["Ga", 0.1667, 0.1667, 0.1642], ["Ga", 0.3333, 0.5, 0.1642], ["Ga", 0.5, 0.8333, 0.1642], ["Ga", 0.5, 0.3333, 0.1642], ["Ga", 0.6667, 0.6667, 0.1642], ["Ga", 0.8333, 1.0, 0.1642], ["Ga", 0.6667, 0.1667, 0.1642], ["Ga", 0.8333, 0.5, 0.1642], ["Ga", 0.0, 0.8333, 0.1642], ["Ga", 1.0, 0.3333, 0.1642], ["N", 0.0, 0.5, 0.1777], ["N", 0.1667, 0.8333, 0.1777], ["N", 0.0, 0.0, 0.1777], ["N", 0.1667, 0.3333, 0.1777], ["N", 0.3333, 0.6667, 0.1777], ["N", 0.3333, 0.1667, 0.1777], ["N", 0.5, 0.5, 0.1777], ["N", 0.6667, 0.8333, 0.1777], ["N", 0.5, 0.0, 0.1777], ["N", 0.6667, 0.3333, 0.1777], ["N", 0.8333, 0.6667, 0.1777], ["N", 0.8333, 0.1667, 0.1777], ["Ga", 0.0, 0.5, 0.2189], ["Ga", 0.1667, 0.8333, 0.2189], ["Ga", 0.0, 0.0, 0.2189], ["Ga", 0.1667, 0.3333, 0.2189], ["Ga", 0.3333, 0.6667, 0.2189], ["Ga", 0.3333, 0.1667, 0.2189], ["Ga", 0.5, 0.5, 0.2189], ["Ga", 0.6667, 0.8333, 0.2189], ["Ga", 0.5, 0.0, 0.2189], ["Ga", 0.6667, 0.3333, 0.2189], ["Ga", 0.8333, 0.6667, 0.2189], ["Ga", 0.8333, 0.1667, 0.2189], ["N", 0.1667, 0.6667, 0.2324], ["N", 0.3333, 1.0, 0.2324], ["N", 0.1667, 0.1667, 0.2324], ["N", 0.3333, 0.5, 0.2324], ["N", 0.5, 0.8333, 0.2324], ["N", 0.5, 0.3333, 0.2324], ["N", 0.6667, 0.6667, 0.2324], ["N", 0.8333, 1.0, 0.2324], ["N", 0.6667, 0.1667, 0.2324], ["N", 0.8333, 0.5, 0.2324], ["N", 0.0, 0.8333, 0.2324], ["N", 1.0, 0.3333, 0.2324], ["H", 0.3333, 1.0, 0.2539], ["H", 0.1667, 0.1667, 0.2539], ["H", 0.3333, 0.5, 0.2539], ["H", 0.5, 0.8333, 0.2539], ["H", 0.6667, 0.6667, 0.2539], ["H", 0.6667, 0.1667, 0.2539], ["H", 0.8333, 0.5, 0.2539], ["H", 0.0, 0.8333, 0.2539], ["H", 1.0, 0.3333, 0.2539], ["Zr", 0.0461, 0.3646, 0.9381], ["Zr", 0.8555, 0.455, 0.8768], ["O", 0.3863, 0.7601, 0.7409], ["O", 0.9825, 0.5349, 0.7937], ["Ca", 0.9983, 0.6757, 0.9373], ["Zr", 0.7294, 0.8018, 0.7163], ["O", 0.7613, 0.546, 0.8542], ["O", 0.1777, 0.8391, 0.7341], ["O", 0.7022, 0.9873, 0.9148], ["Zr", 0.5064, 0.1478, 0.657], ["O", 0.596, 0.9857, 0.851], ["Zr", 0.3464, 0.8592, 0.937], ["O", 0.7123, 0.9462, 0.7389], ["O", 0.8487, 0.2052, 0.958], ["O", 0.641, 0.8311, 0.6271], ["O", 0.3163, 0.7778, 0.6802], ["O", 0.8703, 0.3337, 0.8484], ["O", 0.3474, 0.7003, 0.963], ["Zr", 0.6668, 0.1397, 0.9345], ["O", 0.4493, 0.0824, 0.7993], ["Ca", 0.1872, 0.6961, 0.7712], ["O", 0.3793, 0.821, 0.8021], ["O", 0.4241, 0.7546, 0.9103], ["O", 0.2107, 0.4824, 0.8516], ["O", 0.6603, 0.3074, 0.7344], ["O", 0.1825, 0.5022, 0.675], ["O", 0.5029, 0.0359, 0.744], ["O", 0.3237, 0.6785, 0.6307], ["O", 0.3565, 0.7669, 0.8563], ["Zr", 0.5788, 0.8528, 0.8785], ["O", 0.0414, 0.5583, 0.7358], ["O", 0.5121, 0.4049, 0.8973], ["O", 0.8042, 0.6349, 0.6288], ["O", 0.7802, 0.8916, 0.6759], ["Ca", 0.7096, 0.1517, 0.7136], ["O", 0.9833, 0.8805, 0.9157], ["O", 0.7533, 0.821, 0.8828], ["O", 0.2757, 0.1397, 0.9603], ["O", 0.2604, 0.1348, 0.8963], ["Zr", 0.7948, 0.4758, 0.6553], ["O", 0.4644, 0.0362, 0.9126], ["O", 0.413, 0.3804, 0.6887], ["Zr", 0.4904, 0.8384, 0.6546], ["O", 0.0665, 0.207, 0.9167], ["O", 0.645, 0.8036, 0.9616], ["Zr", 0.1267, 0.074, 0.9315], ["O", 0.0468, 0.606, 0.8597], ["O", 0.6886, 0.285, 0.9042], ["O", 0.1039, 0.0991, 0.6802], ["O", 0.5205, 0.6535, 0.8559], ["Zr", 0.5905, 0.4349, 0.7143], ["Zr", 0.0535, 0.4104, 0.7092], ["Ca", 0.2084, 0.1926, 0.7229], ["O", 0.1954, 0.3903, 0.7279], ["O", 0.0113, 0.5024, 0.9615], ["Ca", 0.6946, 0.1801, 0.8225], ["O", 0.2068, 0.3998, 0.9631], ["O", 0.9764, 0.5153, 0.6298], ["O", 0.7083, 0.0342, 0.7904], ["O", 0.2094, 0.3385, 0.6319], ["Zr", 0.9021, 0.1368, 0.7691], ["O", 0.513, 0.6792, 0.6739], ["O", 0.5189, 0.0059, 0.9627], ["Zr", 0.7844, 0.861, 0.9297], ["O", 0.5536, 0.0088, 0.6819], ["O", 0.1878, 0.7694, 0.9067], ["Zr", 0.5167, 0.2081, 0.7662], ["O", 0.8047, 0.575, 0.9072], ["O", 0.5242, 0.7056, 0.7891], ["O", 0.645, 0.3165, 0.6814], ["O", 0.6912, 0.3261, 0.7885], ["O", 0.6591, 0.3139, 0.6291], ["O", 0.973, 0.26, 0.8034], ["Zr", 0.0443, 0.4403, 0.822], ["Zr", 0.3831, 0.9609, 0.8344], ["O", 0.0088, 0.4645, 0.9055], ["Zr", 0.6527, 0.6043, 0.8771], ["Ca", 0.3836, 0.5368, 0.7537], ["Zr", 0.417, 0.5944, 0.9402], ["O", 0.6503, 0.3167, 0.9594], ["O", 0.5855, 0.6097, 0.729], ["Zr", 0.5432, 0.8828, 0.771], ["O", 0.4327, 0.3151, 0.7468], ["O", 0.5028, 0.9996, 0.6289], ["Zr", 0.3884, 0.6572, 0.8224], ["O", 0.1723, 0.8279, 0.6293], ["O", 0.8054, 0.5641, 0.7369], ["Zr", 0.3584, 0.9009, 0.7146], ["O", 0.5096, 0.5268, 0.6311], ["O", 0.6101, 0.6488, 0.9198], ["O", 0.3402, 0.1347, 0.6324], ["O", 0.9221, 0.2201, 0.6903], ["Zr", 0.1647, 0.986, 0.657], ["O", 0.8013, 0.6381, 0.9614], ["O", 0.4951, 0.4853, 0.9622], ["Zr", 0.8474, 0.4373, 0.7602], ["Zr", 0.21, 0.6197, 0.8844], ["Zr", 0.4672, 0.1975, 0.8909], ["Zr", 0.6815, 0.6981, 0.6502], ["Zr", 0.1385, 0.658, 0.6558], ["O", 0.2565, 0.4911, 0.9119], ["Zr", 0.3427, 0.4675, 0.6609], ["O", 0.8912, 0.2848, 0.7445], ["O", 0.2008, 0.9226, 0.8417], ["O", 0.0071, 0.9876, 0.6312], ["Zr", 0.6529, 0.4806, 0.9378], ["O", 0.8572, 0.1486, 0.6302], ["O", 0.957, 0.5326, 0.684], ["Ca", 0.0459, 0.8154, 0.873], ["O", 0.4926, 0.1634, 0.8531], ["O", 0.3391, 0.0521, 0.6855], ["O", 0.076, 0.7951, 0.6774], ["O", 0.0426, 0.1029, 0.7571], ["Ca", 0.2332, 0.3212, 0.8827], ["O", 0.9119, 0.8321, 0.7226], ["O", 0.2345, 0.5353, 0.7963], ["O", 0.9517, 0.9901, 0.9601], ["Zr", 0.931, 0.0886, 0.6612], ["O", 0.1892, 0.841, 0.9615], ["O", 0.7271, 0.5915, 0.6816], ["Zr", 0.9865, 0.7021, 0.7153]]}, "structure_after_r2scan": {"lattice_angstrom": [[9.567, 5.524, 0.0], [-9.567, 5.524, 0.0], [0.0, 0.0, 47.452]], "sites_fractional": [["Ga", 0.9966, 0.4973, 0.5911], ["Ga", 0.1685, 0.831, 0.5907], ["Ga", 0.9995, 0.9959, 0.5921], ["Ga", 0.1707, 0.3318, 0.5942], ["Ga", 0.3313, 0.6654, 0.5912], ["Ga", 0.3331, 0.1627, 0.5931], ["Ga", 0.4996, 0.5001, 0.5919], ["Ga", 0.6647, 0.8343, 0.5885], ["Ga", 0.5001, 0.9992, 0.5899], ["Ga", 0.6653, 0.3283, 0.5901], ["Ga", 0.8326, 0.6615, 0.5898], ["Ga", 0.8369, 0.1637, 0.5928], ["N", 0.1644, 0.6628, 0.5775], ["N", 0.3337, 0.9995, 0.5774], ["N", 0.1675, 0.164, 0.5791], ["N", 0.3337, 0.4998, 0.5784], ["N", 0.4963, 0.8314, 0.5768], ["N", 0.4976, 0.3313, 0.5789], ["N", 0.6664, 0.6655, 0.5775], ["N", 0.8355, 0.9979, 0.5774], ["N", 0.6703, 0.164, 0.5777], ["N", 0.8305, 0.4951, 0.5768], ["N", 0.9996, 0.8296, 0.578], ["N", 0.0037, 0.3328, 0.5793], ["Ga", 0.1664, 0.6661, 0.5366], ["Ga", 0.3333, 0.0004, 0.5365], ["Ga", 0.1671, 0.1667, 0.5376], ["Ga", 0.3329, 0.4997, 0.5372], ["Ga", 0.4988, 0.8329, 0.5361], ["Ga", 0.499, 0.3329, 0.5371], ["Ga", 0.6663, 0.6661, 0.5364], ["Ga", 0.8345, 0.0005, 0.5366], ["Ga", 0.6679, 0.1662, 0.5366], ["Ga", 0.8333, 0.4993, 0.5361], ["Ga", 0.0001, 0.8334, 0.5368], ["Ga", 0.0011, 0.3332, 0.5376], ["N", 0.0, 0.5, 0.5231], ["N", 0.1667, 0.8333, 0.5231], ["N", 0.0, 0.0, 0.5231], ["N", 0.1667, 0.3333, 0.5231], ["N", 0.3333, 0.6667, 0.5231], ["N", 0.3333, 0.1667, 0.5231], ["N", 0.5, 0.5, 0.5231], ["N", 0.6667, 0.8333, 0.5231], ["N", 0.5, 0.0, 0.5231], ["N", 0.6667, 0.3333, 0.5231], ["N", 0.8333, 0.6667, 0.5231], ["N", 0.8333, 0.1667, 0.5231], ["Ga", 0.0, 0.5, 0.4818], ["Ga", 0.1667, 0.8333, 0.4818], ["Ga", 0.0, 0.0, 0.4818], ["Ga", 0.1667, 0.3333, 0.4818], ["Ga", 0.3333, 0.6667, 0.4818], ["Ga", 0.3333, 0.1667, 0.4818], ["Ga", 0.5, 0.5, 0.4818], ["Ga", 0.6667, 0.8333, 0.4818], ["Ga", 0.5, 0.0, 0.4818], ["Ga", 0.6667, 0.3333, 0.4818], ["Ga", 0.8333, 0.6667, 0.4818], ["Ga", 0.8333, 0.1667, 0.4818], ["N", 0.1667, 0.6667, 0.4683], ["N", 0.3333, 1.0, 0.4683], ["N", 0.1667, 0.1667, 0.4683], ["N", 0.3333, 0.5, 0.4683], ["N", 0.5, 0.8333, 0.4683], ["N", 0.5, 0.3333, 0.4683], ["N", 0.6667, 0.6667, 0.4683], ["N", 0.8333, 1.0, 0.4683], ["N", 0.6667, 0.1667, 0.4683], ["N", 0.8333, 0.5, 0.4683], ["N", 0.0, 0.8333, 0.4683], ["N", 1.0, 0.3333, 0.4683], ["Ga", 0.1667, 0.6667, 0.4271], ["Ga", 0.3333, 1.0, 0.4271], ["Ga", 0.1667, 0.1667, 0.4271], ["Ga", 0.3333, 0.5, 0.4271], ["Ga", 0.5, 0.8333, 0.4271], ["Ga", 0.5, 0.3333, 0.4271], ["Ga", 0.6667, 0.6667, 0.4271], ["Ga", 0.8333, 1.0, 0.4271], ["Ga", 0.6667, 0.1667, 0.4271], ["Ga", 0.8333, 0.5, 0.4271], ["Ga", 0.0, 0.8333, 0.4271], ["Ga", 1.0, 0.3333, 0.4271], ["N", 0.0, 0.5, 0.4136], ["N", 0.1667, 0.8333, 0.4136], ["N", 0.0, 0.0, 0.4136], ["N", 0.1667, 0.3333, 0.4136], ["N", 0.3333, 0.6667, 0.4136], ["N", 0.3333, 0.1667, 0.4136], ["N", 0.5, 0.5, 0.4136], ["N", 0.6667, 0.8333, 0.4136], ["N", 0.5, 0.0, 0.4136], ["N", 0.6667, 0.3333, 0.4136], ["N", 0.8333, 0.6667, 0.4136], ["N", 0.8333, 0.1667, 0.4136], ["Ga", 0.0, 0.5, 0.3724], ["Ga", 0.1667, 0.8333, 0.3724], ["Ga", 0.0, 0.0, 0.3724], ["Ga", 0.1667, 0.3333, 0.3724], ["Ga", 0.3333, 0.6667, 0.3724], ["Ga", 0.3333, 0.1667, 0.3724], ["Ga", 0.5, 0.5, 0.3724], ["Ga", 0.6667, 0.8333, 0.3724], ["Ga", 0.5, 0.0, 0.3724], ["Ga", 0.6667, 0.3333, 0.3724], ["Ga", 0.8333, 0.6667, 0.3724], ["Ga", 0.8333, 0.1667, 0.3724], ["N", 0.1667, 0.6667, 0.3589], ["N", 0.3333, 1.0, 0.3589], ["N", 0.1667, 0.1667, 0.3589], ["N", 0.3333, 0.5, 0.3589], ["N", 0.5, 0.8333, 0.3589], ["N", 0.5, 0.3333, 0.3589], ["N", 0.6667, 0.6667, 0.3589], ["N", 0.8333, 1.0, 0.3589], ["N", 0.6667, 0.1667, 0.3589], ["N", 0.8333, 0.5, 0.3589], ["N", 0.0, 0.8333, 0.3589], ["N", 1.0, 0.3333, 0.3589], ["H", 0.3333, 1.0, 0.3374], ["H", 0.1667, 0.1667, 0.3374], ["H", 0.3333, 0.5, 0.3374], ["H", 0.5, 0.8333, 0.3374], ["H", 0.6667, 0.6667, 0.3374], ["H", 0.6667, 0.1667, 0.3374], ["H", 0.8333, 0.5, 0.3374], ["H", 0.0, 0.8333, 0.3374], ["H", 1.0, 0.3333, 0.3374], ["Ga", 0.0013, 0.5024, 0.9999], ["Ga", 0.1712, 0.8387, 0.0002], ["Ga", 0.9937, 0.0017, 0.9985], ["Ga", 0.1742, 0.3426, 0.0006], ["Ga", 0.3329, 0.6723, 0.002], ["Ga", 0.3269, 0.1652, 0.9977], ["Ga", 0.5009, 0.4996, 0.0015], ["Ga", 0.6633, 0.8327, 0.9995], ["Ga", 0.5038, 0.0038, 0.0016], ["Ga", 0.6649, 0.3323, 0.9992], ["Ga", 0.8297, 0.6658, 0.0004], ["Ga", 0.8383, 0.1735, 0.9987], ["N", 0.1658, 0.6697, 0.0141], ["N", 0.3364, 0.0052, 0.0135], ["N", 0.1624, 0.1683, 0.0127], ["N", 0.3391, 0.5077, 0.0145], ["N", 0.5012, 0.8368, 0.0145], ["N", 0.4965, 0.3297, 0.0128], ["N", 0.6663, 0.6679, 0.0142], ["N", 0.8291, 0.0027, 0.0127], ["N", 0.6717, 0.1713, 0.0132], ["N", 0.8319, 0.4992, 0.0131], ["N", 0.9999, 0.836, 0.012], ["N", 0.003, 0.3362, 0.0134], ["Ga", 0.1662, 0.6669, 0.0549], ["Ga", 0.3338, 0.0012, 0.0545], ["Ga", 0.166, 0.1666, 0.054], ["Ga", 0.3342, 0.501, 0.0553], ["Ga", 0.5007, 0.8338, 0.0551], ["Ga", 0.4992, 0.3319, 0.0542], ["Ga", 0.6667, 0.6671, 0.0549], ["Ga", 0.8327, 0.0006, 0.0541], ["Ga", 0.6681, 0.1678, 0.0545], ["Ga", 0.833, 0.4996, 0.0543], ["Ga", 0.9999, 0.8339, 0.054], ["Ga", 0.0002, 0.3334, 0.0545], ["N", 0.0, 0.5, 0.0682], ["N", 0.1667, 0.8333, 0.0682], ["N", 0.0, 0.0, 0.0682], ["N", 0.1667, 0.3333, 0.0682], ["N", 0.3333, 0.6667, 0.0682], ["N", 0.3333, 0.1667, 0.0682], ["N", 0.5, 0.5, 0.0682], ["N", 0.6667, 0.8333, 0.0682], ["N", 0.5, 0.0, 0.0682], ["N", 0.6667, 0.3333, 0.0682], ["N", 0.8333, 0.6667, 0.0682], ["N", 0.8333, 0.1667, 0.0682], ["Ga", 0.0, 0.5, 0.1095], ["Ga", 0.1667, 0.8333, 0.1095], ["Ga", 0.0, 0.0, 0.1095], ["Ga", 0.1667, 0.3333, 0.1095], ["Ga", 0.3333, 0.6667, 0.1095], ["Ga", 0.3333, 0.1667, 0.1095], ["Ga", 0.5, 0.5, 0.1095], ["Ga", 0.6667, 0.8333, 0.1095], ["Ga", 0.5, 0.0, 0.1095], ["Ga", 0.6667, 0.3333, 0.1095], ["Ga", 0.8333, 0.6667, 0.1095], ["Ga", 0.8333, 0.1667, 0.1095], ["N", 0.1667, 0.6667, 0.123], ["N", 0.3333, 1.0, 0.123], ["N", 0.1667, 0.1667, 0.123], ["N", 0.3333, 0.5, 0.123], ["N", 0.5, 0.8333, 0.123], ["N", 0.5, 0.3333, 0.123], ["N", 0.6667, 0.6667, 0.123], ["N", 0.8333, 1.0, 0.123], ["N", 0.6667, 0.1667, 0.123], ["N", 0.8333, 0.5, 0.123], ["N", 0.0, 0.8333, 0.123], ["N", 1.0, 0.3333, 0.123], ["Ga", 0.1667, 0.6667, 0.1642], ["Ga", 0.3333, 1.0, 0.1642], ["Ga", 0.1667, 0.1667, 0.1642], ["Ga", 0.3333, 0.5, 0.1642], ["Ga", 0.5, 0.8333, 0.1642], ["Ga", 0.5, 0.3333, 0.1642], ["Ga", 0.6667, 0.6667, 0.1642], ["Ga", 0.8333, 1.0, 0.1642], ["Ga", 0.6667, 0.1667, 0.1642], ["Ga", 0.8333, 0.5, 0.1642], ["Ga", 0.0, 0.8333, 0.1642], ["Ga", 1.0, 0.3333, 0.1642], ["N", 0.0, 0.5, 0.1777], ["N", 0.1667, 0.8333, 0.1777], ["N", 0.0, 0.0, 0.1777], ["N", 0.1667, 0.3333, 0.1777], ["N", 0.3333, 0.6667, 0.1777], ["N", 0.3333, 0.1667, 0.1777], ["N", 0.5, 0.5, 0.1777], ["N", 0.6667, 0.8333, 0.1777], ["N", 0.5, 0.0, 0.1777], ["N", 0.6667, 0.3333, 0.1777], ["N", 0.8333, 0.6667, 0.1777], ["N", 0.8333, 0.1667, 0.1777], ["Ga", 0.0, 0.5, 0.2189], ["Ga", 0.1667, 0.8333, 0.2189], ["Ga", 0.0, 0.0, 0.2189], ["Ga", 0.1667, 0.3333, 0.2189], ["Ga", 0.3333, 0.6667, 0.2189], ["Ga", 0.3333, 0.1667, 0.2189], ["Ga", 0.5, 0.5, 0.2189], ["Ga", 0.6667, 0.8333, 0.2189], ["Ga", 0.5, 0.0, 0.2189], ["Ga", 0.6667, 0.3333, 0.2189], ["Ga", 0.8333, 0.6667, 0.2189], ["Ga", 0.8333, 0.1667, 0.2189], ["N", 0.1667, 0.6667, 0.2324], ["N", 0.3333, 1.0, 0.2324], ["N", 0.1667, 0.1667, 0.2324], ["N", 0.3333, 0.5, 0.2324], ["N", 0.5, 0.8333, 0.2324], ["N", 0.5, 0.3333, 0.2324], ["N", 0.6667, 0.6667, 0.2324], ["N", 0.8333, 1.0, 0.2324], ["N", 0.6667, 0.1667, 0.2324], ["N", 0.8333, 0.5, 0.2324], ["N", 0.0, 0.8333, 0.2324], ["N", 1.0, 0.3333, 0.2324], ["H", 0.3333, 1.0, 0.2539], ["H", 0.1667, 0.1667, 0.2539], ["H", 0.3333, 0.5, 0.2539], ["H", 0.5, 0.8333, 0.2539], ["H", 0.6667, 0.6667, 0.2539], ["H", 0.6667, 0.1667, 0.2539], ["H", 0.8333, 0.5, 0.2539], ["H", 0.0, 0.8333, 0.2539], ["H", 1.0, 0.3333, 0.2539], ["Zr", 0.0512, 0.3679, 0.9383], ["Zr", 0.8646, 0.4608, 0.8777], ["O", 0.3911, 0.7599, 0.7405], ["O", 0.9871, 0.5416, 0.7938], ["Ca", 0.005, 0.6819, 0.9375], ["Zr", 0.7366, 0.8034, 0.7168], ["O", 0.7901, 0.5738, 0.8551], ["O", 0.1827, 0.8398, 0.7336], ["O", 0.7089, 0.9936, 0.9148], ["Zr", 0.5083, 0.1483, 0.657], ["O", 0.6041, 0.9904, 0.8506], ["Zr", 0.3517, 0.8636, 0.9367], ["O", 0.7189, 0.948, 0.739], ["O", 0.8533, 0.2087, 0.9582], ["O", 0.6435, 0.8295, 0.6273], ["O", 0.3185, 0.778, 0.6801], ["O", 0.8763, 0.3385, 0.8493], ["O", 0.3509, 0.7026, 0.9628], ["Zr", 0.672, 0.1438, 0.9345], ["O", 0.4349, 0.0825, 0.7987], ["Ca", 0.1923, 0.7005, 0.7712], ["O", 0.3893, 0.8264, 0.8019], ["O", 0.4324, 0.7605, 0.9103], ["O", 0.2193, 0.4868, 0.8514], ["O", 0.6639, 0.3092, 0.7346], ["O", 0.1848, 0.5023, 0.6748], ["O", 0.5067, 0.0361, 0.7442], ["O", 0.3247, 0.6794, 0.6305], ["O", 0.3663, 0.7711, 0.8563], ["Zr", 0.5862, 0.8587, 0.8782], ["O", 0.0462, 0.5586, 0.736], ["O", 0.527, 0.4124, 0.8964], ["O", 0.8028, 0.6325, 0.6288], ["O", 0.7808, 0.8886, 0.6761], ["Ca", 0.7119, 0.1532, 0.7134], ["O", 0.9909, 0.886, 0.9153], ["O", 0.7611, 0.8285, 0.8833], ["O", 0.2801, 0.1428, 0.9604], ["O", 0.2713, 0.1468, 0.8967], ["Zr", 0.7978, 0.4747, 0.6554], ["O", 0.4705, 0.0409, 0.9123], ["O", 0.4184, 0.3797, 0.6883], ["Zr", 0.4925, 0.8383, 0.6546], ["O", 0.0707, 0.2104, 0.9167], ["O", 0.6477, 0.8062, 0.9612], ["Zr", 0.1335, 0.0786, 0.9311], ["O", 0.0566, 0.6068, 0.8588], ["O", 0.6962, 0.2891, 0.9042], ["O", 0.1042, 0.0969, 0.6803], ["O", 0.5315, 0.6597, 0.8553], ["Zr", 0.5938, 0.4344, 0.7146], ["Zr", 0.0552, 0.4097, 0.709], ["Ca", 0.208, 0.1888, 0.7234], ["O", 0.1995, 0.39, 0.7269], ["O", 0.0141, 0.5051, 0.9615], ["Ca", 0.7108, 0.183, 0.8229], ["O", 0.2082, 0.3997, 0.9633], ["O", 0.9784, 0.5154, 0.6298], ["O", 0.7109, 0.0325, 0.7905], ["O", 0.2097, 0.337, 0.6319], ["Zr", 0.9045, 0.1396, 0.7694], ["O", 0.5113, 0.676, 0.6735], ["O", 0.5234, 0.0095, 0.9626], ["Zr", 0.7919, 0.8679, 0.9295], ["O", 0.5555, 0.0073, 0.682], ["O", 0.1932, 0.7704, 0.9068], ["Zr", 0.5183, 0.2083, 0.7665], ["O", 0.8134, 0.5786, 0.9079], ["O", 0.5279, 0.7042, 0.7886], ["O", 0.6496, 0.3144, 0.6816], ["O", 0.6939, 0.3227, 0.7887], ["O", 0.6604, 0.3143, 0.629], ["O", 0.9681, 0.267, 0.8033], ["Zr", 0.0494, 0.4496, 0.8226], ["Zr", 0.3919, 0.9676, 0.8342], ["O", 0.0175, 0.4692, 0.9053], ["Zr", 0.6639, 0.6127, 0.877], ["Ca", 0.3864, 0.5353, 0.7531], ["Zr", 0.4272, 0.603, 0.9398], ["O", 0.6535, 0.3208, 0.9594], ["O", 0.5909, 0.6109, 0.729], ["Zr", 0.5489, 0.8811, 0.7705], ["O", 0.4352, 0.3166, 0.7467], ["O", 0.5043, 0.9993, 0.629], ["Zr", 0.3957, 0.6607, 0.8222], ["O", 0.1742, 0.8285, 0.6292], ["O", 0.8109, 0.5649, 0.7373], ["Zr", 0.3639, 0.9012, 0.7146], ["O", 0.5091, 0.5251, 0.6311], ["O", 0.6196, 0.654, 0.9196], ["O", 0.3421, 0.1347, 0.6324], ["O", 0.924, 0.2197, 0.6901], ["Zr", 0.1663, 0.9848, 0.657], ["O", 0.8066, 0.6415, 0.9616], ["O", 0.5001, 0.49, 0.9619], ["Zr", 0.8511, 0.4376, 0.7606], ["Zr", 0.2188, 0.6241, 0.8842], ["Zr", 0.4751, 0.203, 0.8905], ["Zr", 0.681, 0.6949, 0.6506], ["Zr", 0.1415, 0.658, 0.6558], ["O", 0.266, 0.496, 0.9118], ["Zr", 0.3428, 0.4643, 0.6611], ["O", 0.8938, 0.2852, 0.7441], ["O", 0.2121, 0.9269, 0.8442], ["O", 0.0085, 0.987, 0.6312], ["Zr", 0.6593, 0.4854, 0.9377], ["O", 0.8583, 0.1475, 0.6302], ["O", 0.9604, 0.5308, 0.6841], ["Ca", 0.0404, 0.81, 0.8716], ["O", 0.5036, 0.1696, 0.8527], ["O", 0.3407, 0.0501, 0.6852], ["O", 0.0761, 0.7927, 0.6771], ["O", 0.0455, 0.106, 0.7577], ["Ca", 0.2359, 0.3249, 0.8822], ["O", 0.9187, 0.8328, 0.7229], ["O", 0.2375, 0.5402, 0.7965], ["O", 0.9565, 0.9936, 0.9599], ["Zr", 0.9317, 0.0867, 0.6613], ["O", 0.1955, 0.8453, 0.9616], ["O", 0.7303, 0.5897, 0.6816], ["Zr", 0.9912, 0.7013, 0.7154]]}, "definitions": "The barrier for holes is the channel's valence edge less the insulator's, and that for electrons is the insulator's conduction edge less the channel's. By our own rule, the glass's valence edge passes over one filled level for every 20 anions, which in oxides usually puts it 0.2 to 0.7 eV under the highest, and with nitrogen can put it further. Its conduction edge passes over up to as many empty levels that are spread over fewer than ten atoms.", "run_times": ["r²SCAN and HSE06 on the channel's crystal (4 atoms): 11 s on 16 vCPUs (Intel Xeon).", "melt, quench and vibrations of the glass with PET-MAD, 6 runs (98 atoms): 1,842 to 2,009 s each on 4 vCPUs (AMD EPYC).", "r²SCAN relaxation of the glass in the DFT code, 6 runs (98 atoms): 168 to 707 s each on 16 vCPUs (AMD EPYC, Intel Xeon).", "levels of the glass in the DFT code, once with HSE06 and twice with dielectric-dependent PBE0, 6 runs (98 atoms): 200 to 255 s each on 16 vCPUs (AMD EPYC).", "melt and quench of the insulator on the channel with PET-MAD, 10 runs (289 atoms): 650 to 1,430 s each on 16 vCPUs (AMD EPYC, Intel Xeon).", "r²SCAN relaxation of the stack in the DFT code, 10 runs (379 atoms): 449 to 1,597 s each on 16 vCPUs (AMD EPYC, Intel Xeon)."]}